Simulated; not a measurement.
{"fragment": "SiHI", "formula": "SiHI", "face": "HfSi(210)", "about": "Part of a network of reactions for the thermal atomic layer deposition of HfSi on itself. The slab was cut from the crystal at rev-vdW-DF2's lattice (a = 6.878, b = 3.778, c = 5.234 Å), and is 6.0 Å thick, with its lowest 42% of atoms held and Si outermost. In rev-vdW-DF2 it had the lowest surface energy of 39 endings of 9 low-index faces that aren't polar, each in its smallest cell, at chemical potentials midway between those of the film's equilibria with its two neighbouring solids. In rev-vdW-DF2's tests of this slab with Cl, CO and an adatom, a finer k-mesh than the energies' moved an energy of adsorption by up to 0.004 eV (0.2%), a wider cell (where the site was the same) by 0.009 eV (0.5%), and more held layers by 0.07 eV (4.1%), where the percentages are of those energies' mean size.", "method": "Plane-wave PAW DFT. rev-vdW-DF2 made the structures and vibrations, from starts that learned potentials proposed, and r²SCAN+rVV10, optB88-vdW and RPBE are single points on those structures. optB88-vdW is close kin to rev-vdW-DF2, so their agreement shows little, and RPBE has no dispersion, so it binds large fragments too weakly. A star marks what is adsorbed. Each fragment is alone in its cell on a clean face, where a film that grows is crowded and rough. Energies are electronic, with no zero-point energy unless they say so. The slab is Hf24Si24, with its lowest 20 atoms held, in a cell of 1.07 nm² by 22.5 Å, with a dipole correction. Its k-mesh is 2×2 shifted for structures and 3×3 for energies, which are extrapolated from a Gaussian smearing of 0.2 eV. Each energy had a search for lower electronic states. rev-vdW-DF2's also tested for a magnet, and the other methods have spin only where it found one. Free molecules and solids were relaxed in rev-vdW-DF2 too, in cells and meshes of their own, and each method has one cutoff for them and the slab. Atoms count as bonded within 1.22 times the sum of their covalent radii plus 0.1 Å, and hollows of different stacking aren't told apart. Wavenumbers are with the slab held still, so by the reduced mass the stretch of a bond to one of its atoms is too low, by up to about half where that atom is much the lighter.", "search": "The learned potential PET-MAD relaxed 40 starts, which were made by docking it at random sites. It then tried 16 changes to the lowest. Another learned potential relaxed 96 more starts. DFT relaxed 5 of the proposed structures.", "known_errors": ["Against 9 binding energies of H, O and small molecules on Ru, Rh and Ir, derived from measurements, the mean absolute error was 0.33 eV (29% of the mean size) in rev-vdW-DF2, 0.49 (43%) in r²SCAN+rVV10, 0.33 (29%) in optB88-vdW and 0.29 (25%) in RPBE. In rev-vdW-DF2, all of them were too strong. RPBE's error is mostly that of NH₃ and two alkanes, which it binds too weakly or not at all. In rev-vdW-DF2, 7 differences between them of over 0.2 eV (0.61 on average) were 25% off, and 100% had the right sign. So rev-vdW-DF2 missed our pass mark (0.2 eV and 25%, with differences under 50% off and 85% right in sign). Trends between faces are barely tested. No measured case had a halogen, a precursor or a large ligand, or was on Mo or a compound.", "A random 75 early fragments were searched again, about three times as hard and from another seed. In rev-vdW-DF2 that found a state over 0.1 eV lower (3% of a mean formation energy) in 6 of them, by at most 0.8 eV. The larger ones among them had had about 50 to 65 starts on PET-MAD, where later ones have 112."], "first_starts_that_became_something_else_on_PET-MAD": {"SiH* + I*": 22, "H* + I* + Si*": 2}, "formation_energy_eV": {"reaction": "SiH4(g) + HI(g) → SiHI* + 2 H2(g)", "rev-vdW-DF2": -2.05, "r²SCAN+rVV10": -2.0, "optB88-vdW": -1.97, "RPBE": -1.18, "range": "0.87 eV, 48% of their mean size (0.08 eV without RPBE)", "signs": "agree"}, "in_rev-vdW-DF2": {"bonded": "Si to 2 Hf and 1 Si; H to 1 Hf; I to 1 Hf", "bonds_to_the_slab_Å": {"Si1–Si(s)": [2.67], "Si1–Hf(s)": [2.68, 2.74], "H2–Hf(s)": [2.09], "I3–Hf(s)": [2.95]}, "own_bonds_Å": {"Si1–H2": 1.58, "Si1–I3": 2.75}, "bader_charge_e": -0.65, "bader_charges_e": {"Si1": 0.45, "H2": -0.66, "I3": -0.44}, "work_function_eV": {"clean": 4.4, "with_it": 4.54}, "d_band_centre_of_the_bonded_atoms_when_clean_eV": 1.4, "largest_move_of_a_slab_atom_Å": 0.17, "wavenumbers_cm-1": "39 58 91 140 228 254 581 1013 1648", "poses_and_their_eV_above_it_on_the_structures_mesh": [["Si to 2 Hf and 1 Si; H to 1 Hf; I to 1 Hf", 0.0], ["Si to 2 Hf and 1 Si; I to 1 Hf", 0.12], ["Si to 2 Hf and 1 Si; I to 1 Hf", 0.17], ["Si to 2 Hf and 1 Si; H to 1 Hf", 0.44], ["Si to 1 Hf and 1 Si; I to 1 Hf", 0.53]], "structure_Å": "Si1 0.00 0.00 1.35; H2 1.57 -0.06 1.23; I3 0.15 -2.49 2.49; Si(s) -0.81 -1.25 -0.87; Hf(s) 1.64 0.03 -0.86; Hf(s) -1.44 1.44 -0.39; Hf(s) 0.93 -3.19 -0.26"}, "run_times": ["a search for a fragment's poses with the learned potential PET-MAD (51 atoms): 89 s on 16 vCPUs (AMD EPYC).", "relaxations with a learned potential, and not DFT (51 atoms): 16 s on one shared H100.", "rev-vdW-DF2 relaxation of a slab, 6 runs (48 to 51 atoms): 42 to 117 s each on 16 vCPUs (AMD EPYC, Intel Xeon).", "rev-vdW-DF2 single point on a slab, with a search for lower electronic states, 3 runs (48 to 51 atoms): 25 to 596 s each on 16 vCPUs (Intel Xeon).", "r²SCAN+rVV10 single point on a slab, with a search for lower electronic states, 2 runs (48 to 51 atoms): 90 to 207 s each on 16 vCPUs (AMD EPYC, Intel Xeon).", "optB88-vdW single point on a slab, with a search for lower electronic states, 2 runs (48 to 51 atoms): 38 to 50 s each on 16 vCPUs (AMD EPYC).", "RPBE single point on a slab, with a search for lower electronic states, 2 runs (48 to 51 atoms): 24 to 29 s each on 16 vCPUs (AMD EPYC).", "rev-vdW-DF2 force constants of an adsorbate by finite differences in the DFT code (51 atoms): 252 s on 16 vCPUs (AMD EPYC)."]}